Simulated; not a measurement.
{"material": "amorphous Ta₇₉La₁₄Al₇ oxide", "family": "optical oxide films and glasses", "design": {"base": "Ta", "second": "Al", "second_percent": 7, "third": "La", "third_percent": 14, "fourth": null, "fourth_percent": 0}, "nominal_atomic_percent": {"Al": 2.13, "La": 4.26, "O": 69.6, "Ta": 24.01}, "method": "The learned potential PET-MAD-S 1.6 cooled 6 melts of about 99 atoms (starting temperature 4000 to 4500 K) at 88 to 99 K/ps, with its pressure corrected to DFT's, to 45% of their starting temperature, and then to 300 K in a few ps. r²SCAN+rVV10 then relaxed each glass's atoms and volume at 0 K. Springs kept the hot anions from pairing. So fast a quench leaves more disorder than a real glass has, and the composition may really crystallise or unmix. VASP then calculated the cells in r²SCAN+rVV10 at one k-point, without spin. A cell counts as relaxed if no force is over 0.15 eV/Å. A learned potential proposes how the ions follow a strain or a field, and directions in which it slides are pinned. That can leave one cell's modulus a fifth too high. The moduli are Voigt's averages, an upper bound. Neighbours are counted within 1.32 times the cation's usual distance to its three nearest anions, and their means are over the cations. The mean bond length averages each kind of bond's median. The formation energy is from the elements' crystals and molecules, whose runs had their own cutoff and k-meshes, with no correction. The electrons' responses are plain r²SCAN's. The spectrum is of independent electrons on a finer mesh, with the empty bands raised by HSE06's shift. Tauc's line is fitted where α is 30,000 to 200,000 per cm, and no gap is given where it ends well below the cells' lowest transitions. The index is at 633 nm, from ε∞ in a finite field, with that spectrum's dispersion.", "check_against_measurements": {"summary": "Against measurements on dense films and bulk glasses of oxides and oxynitrides, this method's mean error, and its root-mean-square error in a change, were: density 1% low and 5% (45 cases); Young's modulus 18% low and 21% (29 cases); index 1% high and 3% (34 cases); dielectric constant κ 3% low and 37% (76 cases); Tauc gap 13% low and 23% (31 cases, and 1 with no value). Over amorphous materials of all sorts, they were 1% high and 2% for 50 bond lengths, and 1% high and 13% for 53 coordination numbers. No formation energy or thermal conductivity was compared.", "properties": {"density": {"bar": "met", "least_change_taken_as_resolved": "12%"}, "Young's modulus": {"bar": "missed, with an error in a change of 21% (23% among films), against a bar of 11% and 64% for predicting no change", "least_change_taken_as_resolved": "26%"}, "refractive index": {"bar": "missed, with an error in a change of 4.1% among films, against a bar of 3.5% and 19% for predicting no change", "least_change_taken_as_resolved": "7%"}, "dielectric constant κ": {"bar": "missed, with an error in a change of 37% (45% among films), against a bar of 15% and 90% for predicting no change", "least_change_taken_as_resolved": "57%"}, "Tauc gap": {"bar": "missed, with an error in a change of 23%, against a bar of 9% and 39% for predicting no change", "least_change_taken_as_resolved": "26%"}, "mean bond length": {"bar": "missed, with an error in a change of 2.7% among films, against a bar of 2% and 22% for predicting no change", "least_change_taken_as_resolved": "4%"}, "mean coordination number": {"bar": "missed, with an error in a change of 13% (15% among films), against a bar of 10% and 69% for predicting no change", "least_change_taken_as_resolved": "17%"}}}, "density_g_per_cm3": {"mean": 7.102, "standard_error": 0.05, "cells": 6}, "youngs_modulus_gpa": {"mean": 84.546, "standard_error": 3.187, "cells": 6}, "refractive_index": {"mean": 2.039, "standard_error": 0.008, "cells": 4}, "static_dielectric_constant": {"mean": 17.567, "standard_error": 0.547, "cells": 4}, "tauc_gap_ev": {"mean": 4.789, "standard_error": 0.104, "cells": 4}, "mean_coordination": {"mean": 5.739, "standard_error": 0.057, "cells": 6}, "mean_bond_length_angstrom": {"mean": 2.046, "standard_error": 0.008, "cells": 6}, "formation_energy_ev_per_atom": {"mean": -3.136, "standard_error": 0.007, "cells": 6}, "reuss_lower_bound_on_youngs_modulus_gpa": 72.974, "neighbours": {"Al": {"O": {"number": 4.231, "median_distance_angstrom": 1.781}}, "La": {"O": {"number": 7.32, "median_distance_angstrom": 2.495}}, "O": {"Al": {"number": 0.133, "median_distance_angstrom": 1.781}, "La": {"number": 0.444, "median_distance_angstrom": 2.495}, "Ta": {"number": 1.93, "median_distance_angstrom": 1.96}}, "Ta": {"O": {"number": 5.599, "median_distance_angstrom": 1.96}}}, "spectrum": {"note": "Near and below the gap it includes the defect states that so fast a quench leaves.", "photon_energy_ev": [3.8, 4.3, 4.8, 5.3, 5.8, 6.3, 6.8, 7.3, 7.8], "epsilon_2": [0.0, 0.0, 0.056, 0.564, 2.123, 3.953, 4.844, 5.182, 4.883]}, "notes_on_the_results": {"remarks": ["HSE06's highest filled and lowest empty levels at Γ, which may be a defect's, lie 4.88, 4.88, 4.52, 4.64 eV apart in the cells. It puts the six levels on each side of the gap 1.06 eV further apart, on average, than r²SCAN does.", "Tauc's line is fitted to the cells' mean r²SCAN spectrum of independent electrons, raised by that much, where α is 30,000 to 200,000 cm⁻¹. α first reaches 10,000 cm⁻¹ at 4.90 eV and 100,000 cm⁻¹ at 5.50 eV.", "The cells' own indices are 2.048, 2.028, 2.024, 2.057, and those cells' mean density is 7.148 g/cm³."]}, "run_times": ["melt and quench on the learned potential PET-MAD-S 1.6 (with VASP's single points, to correct its pressure), 6 runs (98 to 99 atoms): 8,064 to 13,897 s each on 4 vCPUs (AMD EPYC).", "r²SCAN+rVV10 relaxation in VASP, 6 runs (98 to 99 atoms): 634 to 4,164 s each on 16 vCPUs (AMD EPYC).", "r²SCAN response to a field in VASP, 4 runs (98 to 99 atoms): 1,457 to 3,545 s each on 16 vCPUs (AMD EPYC, Intel Xeon).", "r²SCAN+rVV10 force constants in VASP, 4 runs (98 to 99 atoms): 847 to 2,436 s each on 16 vCPUs (AMD EPYC).", "r²SCAN+rVV10 elastic constants in VASP, 6 runs (98 to 99 atoms): 1,095 to 2,403 s each on 16 vCPUs (AMD EPYC, Intel Xeon).", "HSE06 levels in VASP, 4 runs (98 to 99 atoms): 264 to 620 s each on 16 vCPUs (AMD EPYC, Intel Xeon).", "r²SCAN optical spectrum in VASP, 4 runs (98 to 99 atoms): 631 to 1,606 s each on 16 vCPUs (AMD EPYC, Intel Xeon)."]}